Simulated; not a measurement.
{"series": "Guests as interstitials at the coincidence interface of B20 CoSi(001) with two sheets of graphene", "what_changes": "the guest", "about": "These values are gathered from the members' own records, and the series may have further members that aren't given here. A pair of members is compared in the methods that have both. The methods disagree on it if two put it in opposite orders, each by more than any stated margin, and it's otherwise too close to tell if one is within that margin. Signs are counted likewise. A percentage is null where the mean size is within the margin. Agreement between methods doesn't show that they're right.", "quantities": [{"quantity": "segregation energy, in eV: the guest's lowest form at the interface less its lowest in the bulk, so negative where it's bound", "methods_and_checks": [{"for": ["H as an interstitial", "C as an interstitial", "N as an interstitial", "O as an interstitial", "F as an interstitial"], "about": "r²SCAN+rVV10 relaxations, from a learned potential's search, with the other methods as single points on those structures, scaled to their own lattices. They're at 0 K, with one guest in a small periodic cell. A guest is kept to its named sort of site, in the bulk too, though it may prefer another. In our tests on 6 cases at interfaces, twice the area moved the lowest segregation energy by 0.04 eV on average (8% of the mean size, and at most 0.11 eV), and the change in the work of separation by 0.07 eV on average (8% of the mean size, and at most 0.18 eV). Harder searches on other potentials found a form over 0.05 eV lower, in the bulk or at the interface, in none of 20 random cases, and on the faces in 4 of 20. None of those tests had a compound wire or SiO2. An added guest in a conducting compound has many forms. Too few measurements could be compared to pass or fail our segregation energies at interfaces. Against the only one, a loosely measured enthalpy at Al's interface with Al₂O₃, r²SCAN bound the guest too weakly, by 57% of the measured size."}, {"for": ["B as an interstitial"], "about": "r²SCAN+rVV10 relaxations, from a learned potential's search, with the other methods as single points on those structures, scaled to their own lattices. They're at 0 K, with one guest in a small periodic cell. A guest is kept to its named sort of site, in the bulk too, though it may prefer another. In our tests on 6 cases at interfaces, twice the area moved the lowest segregation energy by 0.04 eV on average (8% of the mean size, and at most 0.11 eV), and the change in the work of separation by 0.07 eV on average (8% of the mean size, and at most 0.18 eV). Harder searches on other potentials found a form over 0.05 eV lower, in the bulk or at the interface, in none of 20 random cases, and on the faces in 4 of 20. None of those tests had a compound wire or SiO2. An added guest in a conducting compound has many forms. The perfect crystal's energy, from which a segregation energy counts, is corrected to a cell of 432 sites, by r²SCAN's change there, in every method. Too few measurements could be compared to pass or fail our segregation energies at interfaces. Against the only one, a loosely measured enthalpy at Al's interface with Al₂O₃, r²SCAN bound the guest too weakly, by 57% of the measured size."}], "members": [{"member": "H as an interstitial", "note": "r²SCAN gives CoSi moments here that are probably that functional's error, and which have moved its values at such interfaces by up to about 30%. So the other methods are the better guide. In r²SCAN+rVV10, at the interface, the final single point has forces of up to 0.38 eV/Å, so the form may lie somewhat lower. In r²SCAN+rVV10, at the interface, the cell without the guest is magnetic, which may be an artefact.", "r²SCAN+rVV10": -1.08, "rev-vdW-DF2": -0.87, "RPBE+D4": -0.85}, {"member": "B as an interstitial", "note": "r²SCAN gives CoSi moments here that are probably that functional's error, and which have moved its values at such interfaces by up to about 30%. So the other methods are the better guide. In r²SCAN+rVV10, at the interface, the final single point has forces of up to 0.51 eV/Å, so the form may lie somewhat lower. In r²SCAN+rVV10, at the interface, the cell without the guest is magnetic, which may be an artefact.", "r²SCAN+rVV10": -1.48, "rev-vdW-DF2": -1.44, "RPBE+D4": -1.54}, {"member": "C as an interstitial", "note": "r²SCAN gives CoSi moments here that are probably that functional's error, and which have moved its values at such interfaces by up to about 30%. So the other methods are the better guide. In r²SCAN+rVV10, at the interface, the final single point has forces of up to 0.39 eV/Å, so the form may lie somewhat lower. In r²SCAN+rVV10, at the interface, the cell without the guest is magnetic, which may be an artefact. In RPBE+D4, at the interface, there's no value. Another form or spin state lies over 0.05 eV below r²SCAN+rVV10's lowest there, in that method.", "r²SCAN+rVV10": -2.62, "rev-vdW-DF2": -2.34}, {"member": "N as an interstitial", "note": "r²SCAN gives CoSi moments here that are probably that functional's error, and which have moved its values at such interfaces by up to about 30%. So the other methods are the better guide. In r²SCAN+rVV10, at the interface, the final single point has forces of up to 0.36 eV/Å, so the form may lie somewhat lower. In r²SCAN+rVV10, at the interface, the cell without the guest is magnetic, which may be an artefact.", "r²SCAN+rVV10": -3.04, "rev-vdW-DF2": -2.52, "RPBE+D4": -2.93}, {"member": "O as an interstitial", "note": "r²SCAN gives CoSi moments here that are probably that functional's error, and which have moved its values at such interfaces by up to about 30%. So the other methods are the better guide. In r²SCAN+rVV10, in the perfect crystal, the final single point has forces of up to 0.46 eV/Å, so the form may lie somewhat lower. In r²SCAN+rVV10, at the interface, the final single point has forces of up to 0.36 eV/Å, so the form may lie somewhat lower. In r²SCAN+rVV10, at the interface, the cell without the guest is magnetic, which may be an artefact.", "r²SCAN+rVV10": -3.77, "rev-vdW-DF2": -3.44, "RPBE+D4": -4.04}, {"member": "F as an interstitial", "note": "r²SCAN gives CoSi moments here that are probably that functional's error, and which have moved its values at such interfaces by up to about 30%. So the other methods are the better guide. In r²SCAN+rVV10, in the perfect crystal, the final single point has forces of up to 0.45 eV/Å, so the form may lie somewhat lower. In r²SCAN+rVV10, at the interface, the final single point has forces of up to 0.69 eV/Å, so the form may lie somewhat lower. In r²SCAN+rVV10, at the interface, the cell without the guest is magnetic, which may be an artefact.", "r²SCAN+rVV10": -5.83, "rev-vdW-DF2": -5.37, "RPBE+D4": -6.27}], "agreement": {"margin": 0.05, "all methods": {"on_each_member's_sign": {"agree": 6, "disagree": 0}, "on_each_pair's_order": {"agree": 15, "disagree": 0}}, "rev-vdW-DF2 against r²SCAN+rVV10": {"on_each_member's_sign": {"agree": 6, "disagree": 0}, "on_each_pair's_order": {"agree": 15, "disagree": 0}, "mean_difference": 0.307, "mean_absolute_difference_as_percent_of_the_mean_size": 10.3, "mean_absolute_difference_in_changes_between_members_as_percent_of_their_mean_size": 10.3}, "RPBE+D4 against r²SCAN+rVV10": {"on_each_member's_sign": {"agree": 5, "disagree": 0}, "on_each_pair's_order": {"agree": 10, "disagree": 0}, "mean_difference": -0.086, "mean_absolute_difference_as_percent_of_the_mean_size": 7.3, "mean_absolute_difference_in_changes_between_members_as_percent_of_their_mean_size": 14.6}}}, {"quantity": "change in the ideal work of separation, in eV for each guest, when the interface is parted into two free faces, with the guest on the face of the wire", "methods_and_checks": ["r²SCAN+rVV10 relaxations, from a learned potential's search, with the other methods as single points on those structures, scaled to their own lattices. They're at 0 K, with one guest in a small periodic cell. A guest is kept to its named sort of site, in the bulk too, though it may prefer another. In our tests on 6 cases at interfaces, twice the area moved the lowest segregation energy by 0.04 eV on average (8% of the mean size, and at most 0.11 eV), and the change in the work of separation by 0.07 eV on average (8% of the mean size, and at most 0.18 eV). Harder searches on other potentials found a form over 0.05 eV lower, in the bulk or at the interface, in none of 20 random cases, and on the faces in 4 of 20. None of those tests had a compound wire or SiO2. An added guest in a conducting compound has many forms. This sort missed its lab check, of the sign of a guest's effect on adhesion. With the guest in the lowest form that counted on either face, r²SCAN (in some cases r²SCAN+rVV10) had the right sign in 12 of 13 cases where it lowers a measured adhesion, and in 6 of 11 where it raises one (3 of 11 before we found values on oxides' faces unsound, and stopped counting them). With the guest kept on the wire's face those were 9 of 13 and 9 of 11. Most of the measurements are loose, and a bare face can be far more reactive than a real one."], "members": [{"member": "H as an interstitial", "note": "r²SCAN gives CoSi moments here that are probably that functional's error, and which have moved its values at such interfaces by up to about 30%. So the other methods are the better guide. In r²SCAN+rVV10, at the interface, the final single point has forces of up to 0.38 eV/Å, so the form may lie somewhat lower. In r²SCAN+rVV10, at the interface, the cell without the guest is magnetic, which may be an artefact. In r²SCAN+rVV10 and RPBE+D4, on the faces, the cell without the guest is magnetic, which may be an artefact.", "r²SCAN+rVV10": -0.21, "rev-vdW-DF2": -0.16, "RPBE+D4": -0.26}, {"member": "C as an interstitial", "note": "r²SCAN gives CoSi moments here that are probably that functional's error, and which have moved its values at such interfaces by up to about 30%. So the other methods are the better guide. In r²SCAN+rVV10, at the interface, the final single point has forces of up to 0.39 eV/Å, so the form may lie somewhat lower. In r²SCAN+rVV10, at the interface, the cell without the guest is magnetic, which may be an artefact. In RPBE+D4, at the interface, there's no value. Another form or spin state lies over 0.05 eV below r²SCAN+rVV10's lowest there, in that method. In r²SCAN+rVV10 and RPBE+D4, on the faces, the cell without the guest is magnetic, which may be an artefact.", "r²SCAN+rVV10": -0.09, "rev-vdW-DF2": -0.14}, {"member": "N as an interstitial", "note": "r²SCAN gives CoSi moments here that are probably that functional's error, and which have moved its values at such interfaces by up to about 30%. So the other methods are the better guide. In r²SCAN+rVV10, at the interface, the final single point has forces of up to 0.36 eV/Å, so the form may lie somewhat lower. In r²SCAN+rVV10, at the interface, the cell without the guest is magnetic, which may be an artefact. In r²SCAN+rVV10 and RPBE+D4, on the faces, the cell without the guest is magnetic, which may be an artefact.", "r²SCAN+rVV10": -0.12, "rev-vdW-DF2": -0.04, "RPBE+D4": -0.06}, {"member": "O as an interstitial", "note": "r²SCAN gives CoSi moments here that are probably that functional's error, and which have moved its values at such interfaces by up to about 30%. So the other methods are the better guide. In r²SCAN+rVV10, in the perfect crystal, the final single point has forces of up to 0.46 eV/Å, so the form may lie somewhat lower. In r²SCAN+rVV10, at the interface, the final single point has forces of up to 0.36 eV/Å, so the form may lie somewhat lower. In r²SCAN+rVV10, at the interface, the cell without the guest is magnetic, which may be an artefact. In r²SCAN+rVV10 and RPBE+D4, on the faces, the cell without the guest is magnetic, which may be an artefact.", "r²SCAN+rVV10": -0.29, "rev-vdW-DF2": -0.27, "RPBE+D4": -0.32}, {"member": "F as an interstitial", "note": "r²SCAN gives CoSi moments here that are probably that functional's error, and which have moved its values at such interfaces by up to about 30%. So the other methods are the better guide. In r²SCAN+rVV10, in the perfect crystal, the final single point has forces of up to 0.45 eV/Å, so the form may lie somewhat lower. In r²SCAN+rVV10, at the interface, the final single point has forces of up to 0.69 eV/Å, so the form may lie somewhat lower. In r²SCAN+rVV10, at the interface, the cell without the guest is magnetic, which may be an artefact. In r²SCAN+rVV10 and RPBE+D4, on the faces, the cell without the guest is magnetic, which may be an artefact.", "r²SCAN+rVV10": -0.77, "rev-vdW-DF2": -0.88, "RPBE+D4": -1.08}], "agreement": {"margin": 0.05, "all methods": {"on_each_member's_sign": {"agree": 4, "disagree": 0, "too_close_to_tell": 1}, "on_each_pair's_order": {"agree": 8, "disagree": 0, "too_close_to_tell": 2}}, "rev-vdW-DF2 against r²SCAN+rVV10": {"on_each_member's_sign": {"agree": 4, "disagree": 0, "too_close_to_tell": 1}, "on_each_pair's_order": {"agree": 8, "disagree": 0, "too_close_to_tell": 2}, "mean_difference": -0.002, "mean_absolute_difference_as_percent_of_the_mean_size": 20.9, "mean_absolute_difference_in_changes_between_members_as_percent_of_their_mean_size": 31.4}, "RPBE+D4 against r²SCAN+rVV10": {"on_each_member's_sign": {"agree": 4, "disagree": 0}, "on_each_pair's_order": {"agree": 6, "disagree": 0}, "mean_difference": -0.0825, "mean_absolute_difference_as_percent_of_the_mean_size": 32.4, "mean_absolute_difference_in_changes_between_members_as_percent_of_their_mean_size": 55.7}}}, {"quantity": "change in the ideal work of separation, in eV for each guest, when the interface is parted into two free faces, with the guest on the face of the other material", "methods_and_checks": ["r²SCAN+rVV10 relaxations, from a learned potential's search, with the other methods as single points on those structures, scaled to their own lattices. They're at 0 K, with one guest in a small periodic cell. A guest is kept to its named sort of site, in the bulk too, though it may prefer another. In our tests on 6 cases at interfaces, twice the area moved the lowest segregation energy by 0.04 eV on average (8% of the mean size, and at most 0.11 eV), and the change in the work of separation by 0.07 eV on average (8% of the mean size, and at most 0.18 eV). Harder searches on other potentials found a form over 0.05 eV lower, in the bulk or at the interface, in none of 20 random cases, and on the faces in 4 of 20. None of those tests had a compound wire or SiO2. An added guest in a conducting compound has many forms. This sort missed its lab check, of the sign of a guest's effect on adhesion. With the guest in the lowest form that counted on either face, r²SCAN (in some cases r²SCAN+rVV10) had the right sign in 12 of 13 cases where it lowers a measured adhesion, and in 6 of 11 where it raises one (3 of 11 before we found values on oxides' faces unsound, and stopped counting them). With the guest kept on the wire's face those were 9 of 13 and 9 of 11. Most of the measurements are loose, and a bare face can be far more reactive than a real one."], "members": [{"member": "H as an interstitial", "note": "r²SCAN gives CoSi moments here that are probably that functional's error, and which have moved its values at such interfaces by up to about 30%. So the other methods are the better guide. In r²SCAN+rVV10, at the interface, the final single point has forces of up to 0.38 eV/Å, so the form may lie somewhat lower. In r²SCAN+rVV10, at the interface, the cell without the guest is magnetic, which may be an artefact. In r²SCAN+rVV10 and RPBE+D4, on the faces, the cell without the guest is magnetic, which may be an artefact.", "r²SCAN+rVV10": 1.7, "rev-vdW-DF2": 1.56, "RPBE+D4": 1.59}, {"member": "C as an interstitial", "note": "r²SCAN gives CoSi moments here that are probably that functional's error, and which have moved its values at such interfaces by up to about 30%. So the other methods are the better guide. In r²SCAN+rVV10, at the interface, the final single point has forces of up to 0.39 eV/Å, so the form may lie somewhat lower. In r²SCAN+rVV10, at the interface, the cell without the guest is magnetic, which may be an artefact. In RPBE+D4, at the interface, there's no value. Another form or spin state lies over 0.05 eV below r²SCAN+rVV10's lowest there, in that method. In r²SCAN+rVV10 and RPBE+D4, on the faces, the cell without the guest is magnetic, which may be an artefact.", "r²SCAN+rVV10": 4.72, "rev-vdW-DF2": 4.7}, {"member": "N as an interstitial", "note": "r²SCAN gives CoSi moments here that are probably that functional's error, and which have moved its values at such interfaces by up to about 30%. So the other methods are the better guide. In r²SCAN+rVV10, at the interface, the final single point has forces of up to 0.36 eV/Å, so the form may lie somewhat lower. In r²SCAN+rVV10, at the interface, the cell without the guest is magnetic, which may be an artefact. In r²SCAN+rVV10 and RPBE+D4, on the faces, the cell without the guest is magnetic, which may be an artefact.", "r²SCAN+rVV10": 4.63, "rev-vdW-DF2": 4.32, "RPBE+D4": 4.38}, {"member": "O as an interstitial", "note": "r²SCAN gives CoSi moments here that are probably that functional's error, and which have moved its values at such interfaces by up to about 30%. So the other methods are the better guide. In r²SCAN+rVV10, in the perfect crystal, the final single point has forces of up to 0.46 eV/Å, so the form may lie somewhat lower. In r²SCAN+rVV10, at the interface, the final single point has forces of up to 0.36 eV/Å, so the form may lie somewhat lower. In r²SCAN+rVV10, at the interface, the cell without the guest is magnetic, which may be an artefact. In r²SCAN+rVV10 and RPBE+D4, on the faces, the cell without the guest is magnetic, which may be an artefact.", "r²SCAN+rVV10": 3.83, "rev-vdW-DF2": 3.56, "RPBE+D4": 3.57}, {"member": "F as an interstitial", "note": "r²SCAN gives CoSi moments here that are probably that functional's error, and which have moved its values at such interfaces by up to about 30%. So the other methods are the better guide. In r²SCAN+rVV10, in the perfect crystal, the final single point has forces of up to 0.45 eV/Å, so the form may lie somewhat lower. In r²SCAN+rVV10, at the interface, the final single point has forces of up to 0.69 eV/Å, so the form may lie somewhat lower. In r²SCAN+rVV10, at the interface, the cell without the guest is magnetic, which may be an artefact. In r²SCAN+rVV10 and RPBE+D4, on the faces, the cell without the guest is magnetic, which may be an artefact.", "r²SCAN+rVV10": 2.57, "rev-vdW-DF2": 2.22, "RPBE+D4": 2.08}], "agreement": {"margin": 0.05, "all methods": {"on_each_member's_sign": {"agree": 5, "disagree": 0}, "on_each_pair's_order": {"agree": 10, "disagree": 0}}, "rev-vdW-DF2 against r²SCAN+rVV10": {"on_each_member's_sign": {"agree": 5, "disagree": 0}, "on_each_pair's_order": {"agree": 10, "disagree": 0}, "mean_difference": -0.218, "mean_absolute_difference_as_percent_of_the_mean_size": 6.2, "mean_absolute_difference_in_changes_between_members_as_percent_of_their_mean_size": 10.2}, "RPBE+D4 against r²SCAN+rVV10": {"on_each_member's_sign": {"agree": 4, "disagree": 0}, "on_each_pair's_order": {"agree": 6, "disagree": 0}, "mean_difference": -0.277, "mean_absolute_difference_as_percent_of_the_mean_size": 8.7, "mean_absolute_difference_in_changes_between_members_as_percent_of_their_mean_size": 11.4}}}]}